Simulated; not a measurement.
{"formula": "TaS2", "space_group": "P6_3/mmc", "property": "electron–phonon coupling and superconductivity", "method": {"name": "An attempt at harmonic phonons and their coupling to the electrons by linear response in r²SCAN, without spin–orbit coupling", "program": "dft", "known_error": "In our tests, several metals that have been made had an imaginary phonon in PBEsol, and of the 48 that didn't, three had one in r²SCAN."}, "notes": ["The run wasn't on the structure given, but on the one to which it relaxes again in r²SCAN without dispersion forces or moments.", "The remaining notes are on the crystal's structure and ground state.", "The magnetic orders were compared without spin–orbit coupling, which is strong on Ta, and can change which is lowest."], "caution": "The crystal's structure or ground state is in some doubt; see the notes after the results.", "structure": {"cell": {"a": 3.328, "c": 12.2}, "sites": [["Ta", "2b", 0, 0, 0.25], ["S", "4f", "1/3", "2/3", 0.1226]], "relaxed_in": "r²SCAN+rVV10", "starting_structure": "a measured one from the Crystallography Open Database"}, "values": {"electron_phonon_coupling_lambda": null, "superconducting_temperature_K": null}, "measured": ["The measured resistivity is 2200 μΩ cm, along c, at 300 K, on a single crystal (quoted by Klemm, arXiv:1505.06384, 2015).", "The measured resistivity is 150 μΩ cm, in the basal plane, at 300 K, on a single crystal (quoted by Klemm, arXiv:1505.06384, 2015).", "The measured superconducting critical temperature is 0.8 K, by four-probe resistivity, on a single crystal (Pudelko et al., arXiv:2409.13384, 2024).", "The measured Sommerfeld coefficient is 8.8 mJ/K² per mole of formula units, below a charge-density-wave transition at 76 K, on a single crystal (quoted by Elson et al., Scientific Reports, 2025).", "A measured resistivity includes scattering by defects, and in a magnet by spins.", "A measured coefficient includes the enhancement of the electrons' mass by phonons and by spin fluctuations."], "ground_state": {"method": "r²SCAN+rVV10", "program": "dft", "energy_above_hull_meV_per_atom": 0, "magnetic_order": "ferromagnetic", "kind_of_order_is_decided_in_this_method": false}, "notes_on_the_results": {"notes": ["No value is given. The ground state has moments, which a run in PBEsol didn't keep, and this calculation is of the crystal without them.", "In r²SCAN it has an imaginary harmonic phonon, of 7.1i meV at q = (0.5, 0, 0) in the reciprocal axes of the cell that is given. The crystal may distort, or be held by its atoms' own motion, or the functional may be wrong. In that phonon, Ta has 64% of the atoms' mean square displacement and S 36%. That displacement is 72% in the plane of a and b and 28% along c. Of the mean square motion between Ta and its nearest neighbours (S), 4% is along the bonds and the rest across them. The run stops at the first phonon past about 2.5i meV, so any that it hadn't reached may be more strongly imaginary.", "The remaining notes are on the crystal's structure and ground state.", "The magnetic order is undecided, since the lowest states are too close to rank with confidence. DFT often gives a metal weak moments that the real one lacks, so this one's may not be real.", "Spin–orbit coupling takes the ground state's largest spin moment from 0.31 to 0.17 μB."]}, "run_times": {"this_property": ["r²SCAN single point (6 atoms, 98 k-points): 6 s on 4 vCPUs (AMD EPYC).", "r²SCAN relaxation (6 atoms, 363 k-points, 5 steps): 9 s on 4 vCPUs (AMD EPYC).", "r²SCAN relaxation (6 atoms, 900 k-points, 4 steps): 7 s on 16 vCPUs (AMD EPYC).", "r²SCAN DFPT electron–phonon coupling with its ground state, Boltzmann resistivity and Eliashberg equations, stopped early after an imaginary phonon (6 atoms, 432 k-points, 16-point q-mesh): 5.0 min on 16 vCPUs (AMD EPYC).", "Together these used 83 vCPU-minutes."]}}